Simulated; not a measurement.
{"formula": "Ta3As", "space_group": "C2/c", "property": "electric field gradients and quadrupole couplings", "method": {"name": "r²SCAN", "program": "dft", "known_error": "In our tests on 74 crystals, 83 quadrupole couplings of various elements lay typically 10% from the measured ones, and within 25% four times in five, though small ones can be far off."}, "notes": ["The gradients are for atoms at rest. Vzz is the tensor's principal value of largest size. A coupling is the size of eQVzz/h, for the isotope's tabulated quadrupole moment Q (Stone, IAEA, INDC(NDS)-0833, 2021). A site's number counts its element's sites in the structure's order.", "Spin–orbit coupling is left out, which can move the gradients at and beside Ta. In our tests it moved some heavy elements' by next to nothing, and Bi's in Bi₂Se₃ by over half.", "The remaining notes are on the crystal's structure and ground state.", "A real form can lie above another if it is made at high pressure or temperature. DFT can also misrank two forms, as r²SCAN puts rutile above anatase, and hcp Co above bcc."], "caution": "Some of these results are doubtful; see the notes after them.", "structure": {"cell": {"a": 14.718, "b": 5.108, "c": 14.573, "beta": 90.67}, "sites": [["Ta", "8f", 0.0485, 0.251, 0.0062], ["Ta", "8f", 0.0663, -0.0018, 0.3292], ["Ta", "8f", 0.0743, 0.4897, 0.6776], ["Ta", "8f", 0.1588, 0.246, 0.5044], ["Ta", "8f", 0.2417, 0.2425, 0.2976], ["Ta", "8f", 0.2471, 0.2305, 0.9091], ["As", "8f", 0.1001, 0.4996, 0.8595], ["As", "8f", 0.1141, 0.0136, 0.1563]], "relaxed_in": "r²SCAN", "starting_structure": "a calculated one from the Materials Project"}, "values": {"sites": {"Ta1": {"Vzz_1e21_V_per_m2": -25.8, "asymmetry": 0.33, "isotope": "181Ta", "quadrupole_coupling_size_MHz": 1979, "highest_NQR_line_MHz": 419}, "Ta2": {"Vzz_1e21_V_per_m2": -20.9, "asymmetry": 0.88, "isotope": "181Ta", "quadrupole_coupling_size_MHz": 1604, "highest_NQR_line_MHz": 315}, "Ta3": {"Vzz_1e21_V_per_m2": -20.4, "asymmetry": 0.87, "isotope": "181Ta", "quadrupole_coupling_size_MHz": 1567, "highest_NQR_line_MHz": 308}, "Ta4": {"Vzz_1e21_V_per_m2": 21.7, "asymmetry": 0.19, "isotope": "181Ta", "quadrupole_coupling_size_MHz": 1663, "highest_NQR_line_MHz": 355}, "Ta5": {"Vzz_1e21_V_per_m2": -23.0, "asymmetry": 0.05, "isotope": "181Ta", "quadrupole_coupling_size_MHz": 1766, "highest_NQR_line_MHz": 378}, "Ta6": {"Vzz_1e21_V_per_m2": 10.8, "asymmetry": 0.51, "isotope": "181Ta", "quadrupole_coupling_size_MHz": 825, "highest_NQR_line_MHz": 172}, "As1": {"Vzz_1e21_V_per_m2": 6.81, "asymmetry": 0.23, "Vzz_axis": "at 62° to its shortest bond (to Ta)", "isotope": "75As", "quadrupole_coupling_size_MHz": 51.2, "highest_NQR_line_MHz": 25.8}, "As2": {"Vzz_1e21_V_per_m2": 6.57, "asymmetry": 0.24, "Vzz_axis": "at 62° to its shortest bond (to Ta)", "isotope": "75As", "quadrupole_coupling_size_MHz": 49.4, "highest_NQR_line_MHz": 24.9}}}, "ground_state": {"method": "r²SCAN", "program": "dft", "energy_above_hull_meV_per_atom": 11, "magnetic_order": "none"}, "notes_on_the_results": {"notes": ["By Löwdin's projections, As1's p orbital along the axis of Vzz holds 1.20 electrons, and the two across it 1.25 each on average; As2's p orbital along the axis of Vzz holds 1.20 electrons, and the two across it 1.25 each on average. These counts move charge from anions to cations, so they compare only between sites with like neighbours, and to about 0.03 electron. In our tests an imbalance of under 0.2 electron followed the gradient poorly.", "At Ta1, Ta2, Ta3, Ta4, Ta5 and Ta6, a coarser mesh of k-points may change the gradient by up to a quarter, or by 0.04 × 10²¹ V/m² where it is small.", "Where the asymmetry is near 1, Vzz's sign and axis say little.", "The remaining notes are on the crystal's structure and ground state.", "The crystal lies 11 meV per atom above another structure of this formula, one from the Materials Project in space group P4_2/n."]}, "run_times": {"this_property": ["r²SCAN single point with electric field gradients, 2 runs (32 atoms): 31 s (96 k-points) and 41 s (180 k-points) on 16 vCPUs (AMD EPYC).", "r²SCAN single point (32 atoms, 160 k-points): 78 s on 16 vCPUs (AMD EPYC).", "Together these used 40 vCPU-minutes."]}}